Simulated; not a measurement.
{"formula": "AsSe2", "space_group": "C2/m", "property": "electric field gradients and quadrupole couplings", "method": {"name": "r²SCAN+rVV10", "program": "dft", "known_error": "In our tests on 74 crystals, 83 quadrupole couplings of various elements lay typically 10% from the measured ones, and within 25% four times in five, though small ones can be far off."}, "notes": ["The gradients are for atoms at rest. Vzz is the tensor's principal value of largest size. A coupling is the size of eQVzz/h, for the isotope's tabulated quadrupole moment Q (Stone, IAEA, INDC(NDS)-0833, 2021). A site's number counts its element's sites in the structure's order."], "caution": "The crystal's structure or ground state is in some doubt; see the notes after the results.", "values": {"sites": {"As": {"Vzz_1e21_V_per_m2": -11.7, "asymmetry": 0.11, "Vzz_axis": "towards a neighbouring Se", "isotope": "75As", "quadrupole_coupling_size_MHz": 87.8, "highest_NQR_line_MHz": 44.0}, "Se1": {"Vzz_1e21_V_per_m2": 25.7, "asymmetry": 0.01}, "Se2": {"Vzz_1e21_V_per_m2": 40.4, "asymmetry": 0.09}}}, "structure": {"cell": {"a": 14.973, "b": 3.851, "c": 5.711, "beta": 111.29}, "sites": [["As", "4i", 0.1567, 0, 0.0564], ["Se", "4i", 0.2096, 0, 0.7109], ["Se", "4i", 0.4726, 0, 0.1706]], "relaxed_in": "r²SCAN+rVV10", "starting_structure": "a calculated one from the Alexandria database"}, "ground_state": {"method": "r²SCAN+rVV10", "program": "dft", "energy_above_hull_meV_per_atom": 41, "magnetic_order": "none"}, "notes_on_the_results": {"notes": ["By Löwdin's projections, As's p orbital along the axis of Vzz holds 0.96 electrons, and the two across it 0.89 each on average. These counts move charge from anions to cations, so they compare only between sites with like neighbours, and to about 0.03 electron. In our tests an imbalance of under 0.2 electron followed the gradient poorly.", "The remaining notes are on the crystal's structure and ground state.", "Another structure of this formula, one from Alexandria in space group C2, lies 26 meV per atom below the crystal.", "At its size, the gap in r²SCAN+rVV10 is typically 20 to 40% too narrow, by our tests, and can be under half the real one."]}, "run_times": {"this_property": ["r²SCAN+rVV10 single point with electric field gradients (6 atoms, 240 k-points): 13 s on 4 vCPUs (AMD EPYC).", "r²SCAN+rVV10 single point (6 atoms, 240 k-points): 17 s on 4 vCPUs (AMD EPYC).", "Together these used 2.0 vCPU-minutes."]}}